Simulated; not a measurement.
{"formula": "Ag2CdSiSe4", "space_group": "I-42m", "property": "point defect", "of": {"defect": "Se on Cd's site"}, "method": {"name": "r²SCAN+rVV10 supercell at one k-point, searched from several starting structures in PBEsol, corrected for its size, and set against HSE06's band edges", "program": "VASP 6.6.1, with our DFT code for the band edges and the permittivity, and pydefect 0.10.1 for the correction", "known_error": "This sort of defect wasn't checked systematically, but donors' levels deeper than 0.1 eV were 0.4 eV from measured ones on average, and anion vacancies' 0.6 eV; formation energies were 0.5 eV off for Schottky and Frenkel pairs, nearly all in halides, and a like calculation of neutral oxygen vacancies was 0.8 eV off."}, "notes": ["Charges from +4 to −2 were calculated, in a supercell of 48 atoms whose images lie 11.0 Å apart. There, at one mean-value k-point, away from Γ, VASP relaxed 26 defect structures with PBEsol, and then, with r²SCAN+rVV10, the best at each charge that the defect held. A relaxation stops, often at its first step in the second functional, once it is predicted to gain under 4 meV more in the first or 8 meV in the second, and that gain is counted. One that runs out of steps may have up to 50 meV left. The size correction (after Kumagai and Oba) uses a static permittivity of 9.1 to 10.7 by axis.", "The remaining notes are on the crystal's structure and ground state.", "Another structure of this formula, one from our own calculations in space group I-4, lies 12 meV per atom below the crystal.", "r²SCAN+rVV10 puts Cu's and Ag's filled d levels too high, so such a compound's gap is typically 0.6 to 1.1 eV too narrow, and can close."], "caution": "Some of these results are doubtful; see the notes after them.", "values": {"host_band_gap_eV": 1.4, "stable_charges": [0, -1, -2], "further_charges_may_be_stable": true, "transition_levels": [{"charges": "0/-1", "above_valence_band_eV": 0.9, "below_conduction_band_eV": 0.5}, {"charges": "-1/-2", "above_valence_band_eV": 1.19, "below_conduction_band_eV": 0.21}], "formation_energy_with_fermi_level_at_valence_band_top_eV": {"+2": 1.66, "+1": 1.12, "0": 0.89, "-1": 1.78, "-2": 2.97}, "formation_energy_with_fermi_level_in_mid_gap_eV": 0.89, "growth_for_these_energies": {"favours_the_defect": "most", "chemical_potentials_from_elements_at_0_K_eV": {"Se": -0.01, "Cd": -1.49}, "in_equilibrium_with": ["the phases into which the crystal would decompose, in its place", "solid SiSe₂ (structure by analogy)", "solid Ag₈SiSe₆ from Alexandria", "solid Cd₄SiSe₆ from the Materials Project", "solid AgSe₂ (structure by analogy)"]}, "opposite_growth": {"chemical_potentials_from_elements_at_0_K_eV": {"Se": -0.48, "Cd": -1.01}, "in_equilibrium_with": ["the phases into which the crystal would decompose, in its place", "elemental Ag", "solid SiSe₂ (structure by analogy)", "solid Ag₈SiSe₆ from Alexandria", "solid Cd₄SiSe₆ from the Materials Project"], "adds_to_formation_energy_eV": 0.94}, "unpaired_electrons": {"0": 0, "-1": 1, "-2": 0}, "capture_of_a_carrier": {"charge_before": -1, "captures": "hole", "zero_phonon_line_eV": 0.9, "relaxation_energy_eV": 0.42, "mean_phonon_energy_meV": 8, "huang_rhys_factor": null, "classical_barrier_to_nonradiative_capture_eV": 0.14, "emission_peak_if_radiative_eV": 0.48, "emission_width_at_300_K_eV": 0.35}}, "structure": {"cell": {"a": 5.805, "c": 12.01}, "sites": [["Ag", "4d", 0, 0.5, 0.25], ["Cd", "2a", 0, 0, 0], ["Si", "2b", 0, 0, 0.5], ["Se", "8i", 0.2217, 0.2217, 0.3846]], "relaxed_in": "r²SCAN+rVV10", "starting_structure": "a calculated one, made by putting other elements into a structure from the Materials Project or the Crystallography Open Database and relaxing it with the learned potential PET-OMat"}, "ground_state": {"method": "r²SCAN+rVV10", "program": "our DFT code", "energy_above_hull_meV_per_atom": 30, "magnetic_order": "none"}, "notes_on_the_results": {"notes": ["Aligned by the mean electrostatic potential, HSE06's valence-band top lies 0.38 eV below r²SCAN+rVV10's, and its conduction-band bottom 0.26 eV above r²SCAN+rVV10's, whose gap is 0.76 eV with the supercell's settings. Unless it is said below, a deep level stays put while those edges move, so its depth changes by that edge's shift.", "No positive state was found to be stable in the gap (though the crossing (+1/0) lies only 0.24 eV inside the valence band).", "At a charge of 0, it has 3 Se at 2.38 to 2.75 Å, where Cd had 4 Se at 2.67 Å (of which 1 Se is now 3.32 Å away), and lies 0.8 Å off the site. At a charge of −1, with one unpaired electron and 33% of the atoms' spin on one Se, it has 1 Se at 2.37 Å and 2 Ag at 2.62 Å, where Cd had 4 Se at 2.67 Å (of which 3 Se are now 3.16 to 3.25 Å away), and lies 1.2 Å off the site, and 2 Ag atoms have moved 1.2 to 1.3 Å towards the defect's site. At a charge of −2, it has 1 Se at 2.40 Å and 2 Ag at 2.56 Å, where Cd had 4 Se at 2.67 Å (of which 3 Se are now 3.11 to 3.43 Å away), and lies 1.4 Å off the site, and 2 Ag atoms have moved 1.2 to 1.3 Å towards the defect's site.", "These energies put the crystal 30 meV per atom above its competing phases of other formulas, which is within the functional's error, so it is taken as level with them, which narrows the chemical potentials' range or fixes them.", "At a charge of −1 the defect can capture a hole from the valence-band top, which frees 0.90 eV. The atoms then move, by 26.9 amu^½ Å in mass-weighted distance, and give 0.42 eV to phonons, so the emission peaks at 0.48 eV. Of that relaxation, 0.05 eV is the correction for the cell's size, mostly for the ions' polarisation beyond it. The motion and its forces are only those within the cell. By the forces that set off that motion, the phonons' mean energy is 8 meV, and so the Huang–Rhys factor is 50. That makes the band 0.14 eV wide at half its height in the cold, and 0.35 eV at 300 K. The two states' parabolas cross 0.14 eV up, which is the classical barrier to capture without light. Any error in HSE06's gap passes into these energies. Stiff modes rule the phonons' mean energy, and far softer ones the atoms' motion, so that Huang–Rhys factor can't be trusted. In our tests in GaN, this method's emission peaks were 0.15 to 0.9 eV too low.", "That near the conduction-band bottom, and at so high a charge, (−1/−2) may not lie in the gap at all, given the error of the correction for the cell's size.", "The charge +1 would be stable if its energy weren't taken to move with the valence-band top from r²SCAN to HSE06. In our runs HSE06 gave about two thirds of such defects a positive charge, so any level near that band may be wrong, and +1 may be stable.", "At a charge of +2 and +1, where it isn't stable, the last carriers may be the band's own, which only so small a cell holds near the defect. The level (−1/−2) lies inside r²SCAN's own conduction band, and would leave the gap if it moved with that edge to HSE06's. Only the nearest neighbours are listed, so longer bonds may be left out."]}, "run_times": {"this_property": ["Our DFT code, r²SCAN single point, 2 runs (8 atoms): 8 s (200 k-points) and 9 s (75 k-points) on 4 vCPUs.", "Our DFT code, r²SCAN single point with band energies, 3 runs (8 atoms): from 7 s (5×5×5 k-mesh, bands at 4 k-points) to 16 s (147 k-points, bands at 71 k-points) on 4 vCPUs, summing to 34 s.", "Our DFT code, HSE06 single point with band energies (8 atoms, 75 k-points, bands at 2 k-points): 79 s on 16 vCPUs (Intel Xeon).", "Our DFT code, r²SCAN DFPT Γ-point phonons, permittivity and Born charges with their ground state (8 atoms, 147 k-points, 8×8×8 k-mesh for the density and further k-points of its own for the field's response): 8.8 min on 4 vCPUs (Intel Xeon Platinum 8259CL).", "pydefect, finite-size charge corrections, 26 runs: 2 to 4 s each on 4 vCPUs, summing to 71 s.", "Its runs, timed or not, include those on the perfect crystal, and any on an element, but not those behind its hull of competing phases."]}}